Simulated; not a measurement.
{"formula": "Ti2TeS3", "space_group": "Pm", "property": "optical response and colour of a metal", "method": {"name": "r²SCAN+rVV10", "program": "dft", "known_error": "In our tests on 21 metals, its reflectance near 633 nm missed the measured one by 4 percentage points in the median, but by 19 to 28 in copper, TiN and AuAl₂, and in an earlier test by 38 in VN."}, "notes": ["The spectrum is that of independent particles, without local fields or spin–orbit coupling. The free electrons' damping isn't calculated, but taken as 0.1 eV. The transitions between bands are smeared by 0.1 eV, and their lifetimes, which would smooth peaks and dips, are left out.", "A reflectance is a flat surface's at normal incidence, and the colour is that of its mirror reflection in daylight. They and ε are means over polarisations. The film is free-standing and has that mean ε, and the sunlight is AM1.5G. The sphere is far smaller than the wavelength, and a value for a range is a mean over photon energy.", "Local fields would change ε most for light polarised perpendicular to its layers."], "caution": "Some of these results are doubtful; see the notes after them.", "structure": {"cell": {"a": 6.074, "b": 3.451, "c": 6.22, "beta": 89.69}, "sites": [["Ti", "1a", 0, 0, 0], ["Ti", "1b", 0.4778, 0.5, 0.0045], ["Te", "1a", 0.6595, 0, 0.6991], ["S", "1a", 0.3215, 0, 0.2223], ["S", "1b", 0.1564, 0.5, 0.7723], ["S", "1b", 0.8163, 0.5, 0.2075]], "relaxed_in": "r²SCAN+rVV10", "starting_structure": "a calculated one from the Open Quantum Materials Database"}, "values": {"unscreened_plasma_energy_of_free_electrons_eV": null, "polarisation_of_plasmon_and_onset": "none, as they are those of the mean ε", "lowest_plasmon_eV": null, "interband_onset_eV": null, "reflectance_percent": {"450 nm": 34, "550 nm": 37, "633 nm": 40, "650 nm": 42}, "permittivity_at_633_nm": {"ε1": 3.9, "ε2": 10}, "interband_ε2": {"0.5 eV": 19, "0.75 eV": 13, "1 eV": 8.7, "1.25 eV": 14, "1.5 eV": 18, "2 eV": 9.9, "3 eV": 6.7, "5 eV": 8.3}, "colour_CIELAB": {"L*": 67, "a*": 1, "b*": 4, "C*": 4}, "sunlight_absorbed_by_an_opaque_piece_percent": 59, "daylight_through_a_10_nm_film_percent": 42, "width_of_hyperbolic_range_eV": 0.0, "absorption_of_a_small_sphere_in_water_um2_per_um3": {"400 to 700 nm": 16, "700 to 1350 nm": 4.7}, "mean_interband_ε2_from_800_to_2500_nm": 14}, "ground_state": {"method": "r²SCAN+rVV10", "program": "dft", "energy_above_hull_meV_per_atom": 44, "magnetic_order": "none"}, "notes_on_the_results": {"notes": ["In this method it is a semimetal, whose few free carriers depend on how the Fermi level is smeared. Their plasma energy comes out about 1.4 eV (1.9 along b, 1.4 at 4° from a and 0.5 nearly perpendicular to the ab plane), which is too rough to count as a value, and the plasmon gets none either.", "Up to 8 eV, the mean ε₂ of the transitions between bands has local peaks of 18 at 1.5 eV and 11 at 3.8 eV. It is already over 1 at 0.3 eV, the lowest energy that is looked at, so no onset is given.", "At 633 nm, by axis, ε is −1.6 + 9.9i along a, 4.2 + 14i along b and 9.0 + 7.3i along c. Depending on the polarisation, the reflectance runs from 32 to 46%, a contrast of 13 points by the unrounded values.", "Between 0.5 and 5 eV, a small sphere of it in water absorbs with its most prominent peak at 2.84 eV, where its cross-section for each volume is 21 μm² per μm³ and ε is 0.20 + 8.6i for the polarisation that absorbs most. By 5 eV that cross-section has risen further, to 59. The sphere's plasmon needs ε₁ near −3.5 and a small ε₂.", "From 5.63 eV to 7.26 eV, ε₁ is negative for one polarisation and positive for another, and that is the widest of several such stretches. But to count as hyperbolic it has to be larger in size than ε₂ in both, and no such range is 0.05 eV wide. Within that stretch it comes nearest at 7.01 eV, where ε is −0.63 + 2.4i along b and 0.97 + 3.6i at 3° from c."]}, "run_times": {"this_property": ["r²SCAN+rVV10 single point with independent-particle optics (6 atoms, 450 k-points, 225-point k-mesh for the optics, 79 bands, k·p interpolation between the k-points): 57 s on 4 vCPUs (AMD EPYC)."]}}